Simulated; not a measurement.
{"formula": "Si3N4", "space_group": "P6_3/m", "property": "a dopant's or impurity's charge states, levels and formation energy", "of": {"defect": "Sc on Si's site"}, "series": ["Guests on Si's site in Si3N4 (P6_3/m)", "Sc on Si's site in different crystals"], "results": {"r²SCAN": {"method": {"name": "r²SCAN supercell at one k-point, searched from several starting structures in PBEsol, corrected for its size, and set against HSE06's band edges, with the energies of the states that are stable or nearly so from a larger supercell of 168 atoms", "program": "VASP 6.6.1 for the supercells and the alignment of the band edges, and our DFT code for the host's permittivities, gap in HSE06 and competing phases, with our own scripts for the search, the relaxations and the size correction", "known_error": "As it's run here, 23 levels of single acceptors were 0.20 eV from measured ones on average, or 48% of their mean depth, and mostly too deep. It gave no value for 1 more, which may be the harder ones. The tests of the method as it's run here weren't blind: the calculation, and our rules for which values count, were refined after results on those cases had been seen, though nothing was fitted to them. With earlier builds and no larger supercell, a blind test missed our pass mark on 15 acceptors, whose depths were 0.20 eV from measured ones on average (75% of the mean depth), and mostly too large. Localised holes have come out as much as 0.8 eV too deep, which for Zn in Ga₂O₃ was 108% of the measured depth. Formation energies were checked only for 8 interstitial 3d metals in Si, and were 0.43 eV (16%) from measured ones on average, and mostly too low.", "formation_energies": "They are VASP's, all lowered by 0.13 eV, which is our DFT code's difference from it on single points at a charge of −1, each with its own elements. That is because VASP's PAW files here are lighter."}, "values": {"host_band_gap_in_HSE06_eV": 5.77, "stable_charges": [0, -1, -2], "further_charges_may_be_stable": true, "transition_levels": [{"charges": "0/-1", "rests_on": "the carrier's orbital in the distorted cell without it, which avoids self-interaction", "above_valence_band_eV": 0.95, "below_conduction_band_eV": 4.82, "kind": "hole localised at the defect"}, {"charges": "-1/-2", "above_valence_band_eV": 5.76, "below_conduction_band_eV": 0.01}], "formation_energy_with_fermi_level_at_valence_band_top_eV": {"0": 3.72, "-1": 4.67, "-2": 10.43, "-3": 16.29}, "formation_energy_with_fermi_level_in_mid_gap_eV": 1.78, "growth_for_these_energies": {"favours_the_defect": "most", "chemical_potentials_from_elements_at_0_K_eV": {"Sc": -3.33, "Si": -1.6}, "in_equilibrium_with": ["N₂ gas at 1000 K and 1 bar", "solid ScN from the Materials Project"]}, "unpaired_electrons": {"0": 1, "-1": 0, "-2": 1}, "capture_of_a_carrier": {"charge_before": 0, "captures": "electron", "zero_phonon_line_eV": 4.82, "relaxation_energy_eV": 0.75, "mean_phonon_energy_meV": 88, "huang_rhys_factor": 8.5, "classical_barrier_to_nonradiative_capture_eV": 5.53, "emission_peak_if_radiative_eV": 4.07, "emission_width_at_300_K_eV": 0.63}}, "bader_charges": {"method": "Bader's partition of r²SCAN's density in our DFT code, on VASP's structures and spins, in units of e. They are usually much smaller than formal charges.", "by_the_cell's_charge": {"−1": {"guest": 1.91, "atom_that_it_replaces": 3.22, "nearest_neighbours": [{"element": "N", "count": 4, "mean_charge": -2.28, "in_the_perfect_crystal": -2.41}]}, "−2": {"guest": 1.74, "atom_that_it_replaces": 3.22, "nearest_neighbours": [{"element": "N", "count": 4, "mean_charge": -2.34, "in_the_perfect_crystal": -2.41}]}}}, "second_code": {"method": "Our DFT code repeated the stable states in r²SCAN as single points on VASP's structures and spins, with its own PAW files and its own energies of the elements. It then searched each for a lower electronic state, with the spin free and the atoms held. The structures, the band edges, any change in a larger supercell and any hydrogen-like estimate are taken from the first calculation, so those aren't checked. For a localised carrier only the closed shell at its structure was repeated, since its energy is taken from that.", "levels_above_valence_band": {"(0/−1)": {"VASP_eV": 0.95, "dft_eV": 0.94, "difference_as_percent_of_the_gap": -0.2}, "(−1/−2)": {"VASP_eV": 5.76, "dft_eV": 5.74, "difference_as_percent_of_the_gap": -0.3}}, "formation_energy_from_the_elements_in_mid_gap": {"VASP_eV": 0.18, "dft_eV": 0.06, "difference_as_percent": -70.3}, "search_by_charge": {"−1": "It found no state more than 0.05 eV lower.", "−2": "It found no state more than 0.05 eV lower."}}, "g0w0": {"method": "Our DFT code ran G₀W₀ from r²SCAN, without spin–orbit coupling, on the host's own cell, with a k-mesh of 5×2×2, and on the defect's closed shells, with the supercell's 84 sites and one k-point. A closed shell's quasiparticle gives the level with the atoms held, and our own code corrects that for the cell's size, taking its charge as a point. VASP's energy of the relaxation that follows is added where an electron leaves, and subtracted where one arrives. A level that takes several electrons at once is the mean of its steps. These levels weren't converged in the cell's size or checked against measurements, and a d or f level can depend strongly on the functional from which G₀W₀ starts.", "host's_gap_eV": 6.63, "levels": {"(−1/−2)": {"r²SCAN's_level_as_percent_of_HSE06's_gap": 100, "G₀W₀'s_level_above_its_valence_band_eV": 6.39, "as_percent_of_its_gap": 96, "steps": [{"from_charge": -1, "to_charge": -2, "G₀W₀'s_level_with_the_atoms_held_eV": 7.09, "r²SCAN's_relaxation_energy_eV": 0.69}]}}}}, "HSE06": {"method": {"name": "HSE06 supercell at one k-point, with the atoms relaxed from where r²SCAN left them after a search in PBEsol, and corrected for its size, with r²SCAN's changes of energy in a larger supercell of 168 atoms", "program": "Our DFT code, after the semilocal runs in VASP 6.6.1, with our own scripts for the search, the relaxations and the size correction", "known_error": "As it's run here, 22 levels of single acceptors were 0.12 eV from measured ones on average, or 29% of their mean depth. It gave no value for 2 more, which may be the harder ones. The tests of the method as it's run here weren't blind: the calculation, and our rules for which values count, were refined after results on those cases had been seen, though nothing was fitted to them. It usually binds a localised hole less deeply than the study in r²SCAN does."}, "values": {"host_band_gap_eV": 5.77, "stable_charges": [0, -1, -3], "further_charges_may_be_stable": true, "transition_levels": [{"charges": "0/-1", "above_valence_band_eV": 0.58, "below_conduction_band_eV": 5.18}, {"charges": "-1/-3", "above_valence_band_eV": 5.72, "below_conduction_band_eV": 0.04}], "capture_of_a_carrier": {"charge_before": 0, "captures": "electron", "zero_phonon_line_eV": 5.18, "relaxation_energy_eV": 0.82, "mean_phonon_energy_meV": 89, "huang_rhys_factor": 9.3, "classical_barrier_to_nonradiative_capture_eV": 5.77, "emission_peak_if_radiative_eV": 4.36, "emission_width_at_300_K_eV": 0.66}}}, "DD-RSH-CAM": {"method": {"name": "DD-RSH-CAM supercell at one k-point, with the atoms relaxed from where r²SCAN left them after a search in PBEsol, and corrected for its size, with r²SCAN's changes of energy in a larger supercell of 168 atoms", "program": "Our DFT code, after the semilocal runs in VASP 6.6.1, with our own scripts for the search, the relaxations and the size correction", "known_error": "As it's run here, 20 levels of single acceptors were 0.53 eV from measured ones on average, or 122% of their mean depth, and mostly too deep. We count that as a miss. It gave no value for 4 more, which may be the harder ones. The tests of the method as it's run here weren't blind: the calculation, and our rules for which values count, were refined after results on those cases had been seen, though nothing was fitted to them. Localised holes have come out over 1 eV too deep, which for Li in MgO is over 150% of the measured depth."}, "values": {"host_band_gap_eV": 6.87, "stable_charges": [1, 0, -1, -3], "further_charges_may_be_stable": true, "transition_levels": [{"charges": "+1/0", "above_valence_band_eV": 0.33, "below_conduction_band_eV": 6.54}, {"charges": "0/-1", "above_valence_band_eV": 1.29, "below_conduction_band_eV": 5.58}, {"charges": "-1/-3", "above_valence_band_eV": 6.48, "below_conduction_band_eV": 0.4}], "capture_of_a_carrier": {"charge_before": 0, "captures": "electron", "zero_phonon_line_eV": 5.58, "relaxation_energy_eV": 0.95, "mean_phonon_energy_meV": 87, "huang_rhys_factor": 11.0, "classical_barrier_to_nonradiative_capture_eV": 5.61, "emission_peak_if_radiative_eV": 4.63, "emission_width_at_300_K_eV": 0.7}}}}, "agreement": "The functionals r²SCAN, HSE06 and DD-RSH-CAM agree that this defect can turn negative (an acceptor level), but not on whether it can also turn positive (a donor level): in r²SCAN it is stable at a charge of 0, −1 and −2; in HSE06 at 0, −1 and −3; in DD-RSH-CAM at +1, 0, −1 and −3. A level counts here however deep it is, and needn't dope the crystal. Further charges may be stable in each. Of the levels that can be compared, (0/−1) differs most: r²SCAN, HSE06 and DD-RSH-CAM put it 16%, 10% and 19% of the way up their gaps, and differ by 9% of the gap. These results aren't independent: the hybrids start from r²SCAN's structures and spins, or from each other's, and try no other charge, and r²SCAN takes HSE06's band edges. At a charge of +1 their spins differ, with a net moment of 0 μB in r²SCAN, 2 μB in HSE06 and 2 μB in DD-RSH-CAM.", "formation_energy_from_the_elements_in_mid_gap": {"about": "The guest comes from its element at 0 K, and any atom that it replaces returns to its own, so no compound limits their chemical potentials. The Fermi level is in the middle of HSE06's gap, and each method has its own lowest charge there. The elements have r²SCAN's structures and magnetic orders in each method, but for weak moments and moves worth under 0.05 eV, and any change that r²SCAN found in a larger supercell is added in each. Unless it's noted otherwise, the r²SCAN and rev-vdW-DF2 values are VASP's, shifted by our DFT code's difference from it on single points in r²SCAN. The HSE06 value comes from the same code and supercells as its levels, with no dispersion forces. The rev-vdW-DF2 value comes from single points in VASP on r²SCAN's structures and spins, at each charge within 0.5 eV of the lowest in r²SCAN. HSE06's and rev-vdW-DF2's formation energies haven't been checked against measurements. HSE06's value rests on elemental Sc, and a hybrid is poorly suited to a metal with partly filled d bands.", "r²SCAN": {"program": "VASP, shifted towards our DFT code", "charge": -1, "energy_eV": 0.06}, "HSE06": {"program": "our DFT code", "charge": -1, "energy_eV": -0.06, "by_charge_with_fermi_level_at_valence_band_top_eV": {"0": 2.24, "−1": 2.82, "−3": 14.27}}, "rev-vdW-DF2": {"program": "VASP, shifted towards our DFT code", "charge": -1, "energy_eV": 0.12}, "agreement": {"on_the_sign": "too near zero to tell", "spread_eV": 0.18}}, "explaining_quantities": {"about": "These are for the first supercell, and the charges that came out stable, except those whose energy is only an estimate. Each functional relaxes from the last one's structure, and stops once it's predicted to gain under 8 meV more (16 in r²SCAN, after its first step), so distances may be a few hundredths of an Å off its own minimum, or still the last one's. One k-point can split bonds that should be equal, by as much as 6% for a soft centre in a narrow gap, and so a splitting of that size doesn't show a real distortion. A guest's move off its site may be false too. Orbitals are Kohn–Sham ones at the supercell's one k-point, which misses the band edges, and count from that functional's own valence-band top with no correction for the cell's charge, so they aren't transition levels. The nearest atoms needn't all be bonded.", "host_band_edges_on_r²SCAN's_structure_with_the_mean_potentials_aligned": {"r²SCAN": {"valence_band_top_eV": 0.0, "conduction_band_bottom_eV": 4.98}, "HSE06": {"valence_band_top_eV": -0.69, "conduction_band_bottom_eV": 5.08}}, "host_static_permittivity_in_r²SCAN_principal_values": [7.8, 7.8, 7.8], "r²SCAN": {"moments_and_shares": "within VASP's atomic spheres", "nearest_atoms_of_the_replaced_atom_Å": {"N": [1.73, 1.73, 1.74, 1.74]}, "by_charge": {"0": {"nearest_atoms_Å": {"N": [1.97, 1.97, 1.99, 2.06]}, "guest_off_its_site_Å": 0.14, "largest_move_of_a_host_atom_Å": 0.31, "percent_of_the_trapped_carrier_on_the_guest": 3}, "-1": {"nearest_atoms_Å": {"N": [1.99, 1.99, 1.99, 2.01]}, "guest_off_its_site_Å": 0.14, "largest_move_of_a_host_atom_Å": 0.32, "the_cell's_moment_μB": 0, "highest_filled_orbital": {"eV": -0.07, "percent_on_the_guest": 2}, "lowest_empty_orbital": {"eV": 4.84, "percent_on_the_guest": 71}}, "-2": {"nearest_atoms_Å": {"N": [2.0, 2.0, 2.04, 2.11]}, "guest_off_its_site_Å": 0.31, "largest_move_of_a_host_atom_Å": 0.39, "the_cell's_moment_μB": 1, "moment_on_the_guest_μB": 0.31, "highest_filled_orbital": {"eV": 3.65, "percent_on_the_guest": 53}, "lowest_empty_orbital": {"eV": 5.1, "percent_on_the_guest": 46}}}}, "HSE06": {"moments_and_shares": "Hirshfeld's and Voronoi's, in our DFT code", "nearest_atoms_of_the_replaced_atom_Å": {"N": [1.73, 1.73, 1.74, 1.74]}, "by_charge": {"0": {"nearest_atoms_Å": {"N": [1.96, 1.96, 1.98, 2.06]}, "guest_off_its_site_Å": 0.14, "largest_move_of_a_host_atom_Å": 0.3, "the_cell's_moment_μB": 1, "moment_on_the_guest_μB": 0.01, "highest_filled_orbital": {"eV": -0.28, "percent_on_the_guest": 0}, "lowest_empty_orbital": {"eV": 1.11, "percent_on_the_guest": 2}}, "-1": {"nearest_atoms_Å": {"N": [1.97, 1.98, 1.98, 1.99]}, "guest_off_its_site_Å": 0.14, "largest_move_of_a_host_atom_Å": 0.3, "the_cell's_moment_μB": 0, "highest_filled_orbital": {"eV": -0.12, "percent_on_the_guest": 1}, "lowest_empty_orbital": {"eV": 5.86, "percent_on_the_guest": 26}}, "-3": {"nearest_atoms_Å": {"N": [1.99, 1.99, 2.03, 2.1]}, "guest_off_its_site_Å": 0.31, "largest_move_of_a_host_atom_Å": 0.39, "the_cell's_moment_μB": 0, "highest_filled_orbital": {"eV": 3.12, "percent_on_the_guest": 17}, "lowest_empty_orbital": {"eV": 6.09, "percent_on_the_guest": 3}}}}, "DD-RSH-CAM": {"moments_and_shares": "Hirshfeld's and Voronoi's, in our DFT code", "nearest_atoms_of_the_replaced_atom_Å": {"N": [1.73, 1.74, 1.74, 1.74]}, "by_charge": {"+1": {"nearest_atoms_Å": {"N": [1.94, 1.97, 2.05, 2.06]}, "guest_off_its_site_Å": 0.12, "largest_move_of_a_host_atom_Å": 0.36, "the_cell's_moment_μB": 2, "moment_on_the_guest_μB": 0.03, "highest_filled_orbital": {"eV": -0.36, "percent_on_the_guest": 0}, "lowest_empty_orbital": {"eV": 1.89, "percent_on_the_guest": 4}}, "0": {"nearest_atoms_Å": {"N": [1.96, 1.97, 1.98, 2.07]}, "guest_off_its_site_Å": 0.13, "largest_move_of_a_host_atom_Å": 0.3, "the_cell's_moment_μB": 1, "moment_on_the_guest_μB": 0.01, "highest_filled_orbital": {"eV": -0.3, "percent_on_the_guest": 0}, "lowest_empty_orbital": {"eV": 2.57, "percent_on_the_guest": 3}}, "-1": {"nearest_atoms_Å": {"N": [1.97, 1.98, 1.98, 1.99]}, "guest_off_its_site_Å": 0.13, "largest_move_of_a_host_atom_Å": 0.3, "the_cell's_moment_μB": 0, "highest_filled_orbital": {"eV": -0.12, "percent_on_the_guest": 1}, "lowest_empty_orbital": {"eV": 7.04, "percent_on_the_guest": 18}}, "-3": {"nearest_atoms_Å": {"N": [1.99, 1.99, 2.04, 2.1]}, "guest_off_its_site_Å": 0.3, "largest_move_of_a_host_atom_Å": 0.39, "the_cell's_moment_μB": 0, "highest_filled_orbital": {"eV": 3.34, "percent_on_the_guest": 16}, "lowest_empty_orbital": {"eV": 7.21, "percent_on_the_guest": 2}}}}}, "structure": {"host": {"relaxed_in": "r²SCAN", "relaxed_by": "our DFT code", "cell": {"a": 7.606, "c": 2.906}, "sites": [["Si", "6h", 0.1754, 0.406, 0.25], ["N", "2c", "1/3", "2/3", 0.25], ["N", "6h", 0.3303, 0.2991, 0.25]], "starting_structure": "a measured one from the Crystallography Open Database"}, "defect_in_r²SCAN": {"supercell_vectors_Å": [[3.803, -6.587, 5.812], [-7.606, 0.0, 5.812], [-3.803, -6.587, -5.812]], "the_16_nearest_atoms_from_the_guest_by_charge_Å": {"0": [["N", -0.84, -0.54, 1.7], ["N", -0.84, -0.52, -1.7], ["N", 1.85, -0.73, 0.0], ["N", 0.38, 2.03, 0.0], ["Si", 0.11, 0.01, -2.96], ["N", -2.4, 1.73, 0.0], ["Si", 0.11, -0.02, 2.96], ["Si", -2.16, -1.52, -1.52], ["Si", -2.17, -1.53, 1.51], ["Si", -1.11, 2.9, 0.0], ["Si", 2.59, -1.13, 1.45], ["Si", 2.58, -1.13, -1.46], ["N", -2.07, -2.42, -0.01], ["Si", 2.03, 2.55, -0.01], ["N", 0.31, 1.72, 2.81], ["N", 0.34, 1.75, -2.8]], "-1": [["N", -0.83, -0.57, 1.72], ["N", -0.83, -0.55, -1.72], ["N", 0.38, 1.96, 0.01], ["N", 1.86, -0.77, -0.01], ["N", -2.39, 1.68, 0.0], ["Si", 0.12, -0.02, -2.97], ["Si", 0.11, -0.04, 2.97], ["Si", -1.04, 2.82, 0.0], ["Si", -2.15, -1.57, 1.51], ["Si", -2.14, -1.56, -1.52], ["Si", 1.97, 2.45, -0.01], ["Si", 2.59, -1.17, 1.45], ["Si", 2.58, -1.18, -1.46], ["N", -2.06, -2.46, -0.01], ["N", 0.32, 1.68, 2.92], ["N", 0.35, 1.7, -2.91]], "-2": [["N", -0.63, -0.55, -1.82], ["N", -0.62, -0.59, 1.81], ["N", 0.54, 1.97, 0.01], ["N", 1.97, -0.76, -0.01], ["N", -2.21, 1.69, 0.0], ["Si", -1.93, -1.51, 1.41], ["Si", -1.92, -1.51, -1.42], ["Si", -0.87, 2.83, 0.01], ["Si", 0.32, 0.0, -3.01], ["Si", 0.32, -0.04, 3.02], ["N", -1.91, -2.55, -0.01], ["Si", 2.13, 2.45, 0.0], ["Si", 2.72, -1.15, 1.44], ["Si", 2.73, -1.16, -1.45], ["N", 0.5, 1.69, 2.95], ["N", 0.53, 1.72, -2.94]]}}}, "notes": {"on all the methods": ["Charges from +1 to −3 were calculated, in a supercell of 84 atoms whose images lie 9.6 Å apart. There, at one mean-value k-point, away from Γ, VASP relaxed 49 defect structures with PBEsol, and then, with r²SCAN, the best at each charge that the defect held. A relaxation stops, often at its first step in the second functional, once it is predicted to gain under 4 meV more in the first or 8 meV in the second (16 after its first step), and that gain is counted. One that runs out of steps may have up to 50 meV left. The size correction (after Kumagai and Oba) uses a static permittivity of 7.7 to 7.8 by axis. Of the structures in PBEsol, 24 began from random distortions, at charges of 0, −1, −2 and −3. Where PBEsol left other forms near the best there, the lowest few were relaxed in r²SCAN too. Last, one in PBEsol began from the best structure of a nearby charge. That stage found no clearly lower state that is counted.", "Only the nearest neighbours are listed, so longer bonds may be left out.", "Every value leaves out spin–orbit coupling, which in r²SCAN hardly changes the host's gap.", "The host was relaxed with its symmetry kept. On a coarser k-mesh that both codes took, VASP's gap with the supercell's PAW files differs from our DFT code's in HSE06 by −0.003 eV (−0.1%), and in DD-RSH-CAM by +0.005 eV (+0.1%).", "DD-RSH-CAM's share of exact exchange comes from the electronic permittivity in r²SCAN, and wasn't made self-consistent. Fitted to the screening in the random-phase approximation on r²SCAN's bands, its inverse range is 1.46 Å⁻¹.", "The search can still miss a lower structure. In 91 settled defects of a random sample, twelve further random starting structures at each charge that they held lowered the least energy at some Fermi level by over 0.1 eV in 11, in r²SCAN's first supercell. The median of those falls was 0.4 eV (17% of the gap), and the largest 1.9 eV. Counting unstable charges too, 27 of 424 states fell by over 0.1 eV. This record's values include no such further random structures.", "To scale any error here, 0.1 eV is 1.7% of this crystal's gap in HSE06. The tests and other runs of ours that the methods' notes cite mostly used earlier builds of the programs."], "on r²SCAN": ["At a charge of +1, HSE06's search found another spin lower, by up to 0.64 eV. That may not have been run or counted in r²SCAN, so its energy there may be too high, and a level wrong or missing.", "Aligned by the mean electrostatic potential, HSE06's valence-band top lies 0.69 eV below r²SCAN's, and its conduction-band bottom 0.10 eV above r²SCAN's, whose gap is 4.98 eV with the supercell's settings. Unless it is said below, a deep level stays put while those edges move, so its depth changes by that edge's shift.", "With r²SCAN, VASP also relaxed the states that are stable or nearly so in a larger supercell, of 168 atoms whose images lie 13.2 Å apart, and corrected them likewise. That changed their energies by −0.04 eV at 0, −0.02 eV at 0 with the hole trapped, −0.04 eV at −1, −0.04 eV at −2 and +0.02 eV at −3. The results include those changes, while the structures and the relaxation that follows a capture are the first cell's. Any other charge takes the change of the nearest one that was repeated without a trapped carrier. Counting from the valence-band top, the first cell alone gave (0/−1) at 0.97 eV; (−1/−2) at 5.77 eV.", "At the level (0/−1) the hole is localised on a single N (one with 1 Sc and 2 Si neighbours). Its energy is taken from the orbital that it empties, in the distorted cell with that orbital filled, since r²SCAN would spread it out, and moves with the valence-band top from r²SCAN to HSE06. It isn't known whether the defect can turn positive, since no starting structure put a second hole into the first one's distortion.", "At a charge of −1, it has 4 N at 2.00 Å, where Si had 4 N at 1.73 Å. At a charge of −2, with one unpaired electron and 59% of the atoms' spin on one Sc, it has 4 N at 2.00 to 2.11 Å, where Si had 4 N at 1.73 Å, and lies 0.3 Å off the site. At a charge of 0 the defect has the localised hole. 58% of its orbital is on one N, with 22% in all on two more N nearby. The first N's 2 bonds to Si, of 1.66 Å, lengthen by 0.07 Å, and its bond to Sc, of 1.99 Å, lengthens by 0.07 Å.", "At a charge of 0 the defect can capture an electron from the conduction-band bottom, which frees 4.82 eV. The atoms then move, by 1.0 amu^½ Å in mass-weighted distance, and give 0.75 eV to phonons, so the emission peaks at 4.07 eV. Of that relaxation, 0.23 eV is the correction for the cell's size, mostly for the ions' polarisation beyond it. The motion and its forces are only those within the cell. By the forces that set off that motion, the phonons' mean energy is 88 meV, and so the Huang–Rhys factor is 8.5. That makes the band 0.61 eV wide at half its height in the cold, and 0.63 eV at 300 K. The two states' parabolas cross 5.5 eV up, which is the classical barrier to capture without light. Any error in HSE06's gap passes into these energies. Stiff modes rule the phonons' mean energy, so the Huang–Rhys factor is a lower bound. The electron is taken from its band's edge, though by this method it first traps itself in this crystal, by perhaps 0.28 eV, which would lower the zero-phonon line by as much. In our tests of an earlier version of this method in GaN, emission peaks were 0.15 to 0.9 eV too low, or 4 to 26% of its gap.", "Where Sc has a partly filled d or f shell, its levels are less sure, since r²SCAN misplaces such a shell. That near the conduction-band bottom, and at so high a charge, (−1/−2) may not lie in the gap at all, given the error of the correction for the cell's size.", "By this method a hole also traps itself in the perfect crystal, by 0.16 eV, so no more than the rest of its depth binds it to the defect.", "With the Fermi level at the valence-band top, the formation energy is 5.06 eV at a charge of +1. By these runs that charge is never stable, and in a larger cell the defect may not keep it.", "N₂ is taken as no richer than at 1000 K and 1 bar, and all else is at 0 K. With the Fermi level less than 1.10 eV below the conduction-band bottom its energy is below zero, so it would form until it had pushed the Fermi level back.", "The supercell's shape and volume were held, and the strain around this Sc reaches its images, so the formation energies may be too high or too low.", "At a charge of −3, where it isn't stable, the last carriers may be the band's own, which only so small a cell holds near the defect. The size correction reaches 2.1 eV in the first supercell, so the energy at a charge of −3 is less sure. The level (−1/−2) lies inside r²SCAN's own conduction band, and would leave the gap if it moved with that edge to HSE06's. By this method, the last electron at a charge of −2 is bound hardly more deeply, if at all, than one that traps itself in the perfect crystal, which gains perhaps 0.28 eV with its self-interaction avoided. So it may belong or pass to the host, and that charge may not be stable. HSE06 often makes so wide a gap too narrow, by a few tenths of an eV or, in the widest, by over 2 eV, so levels may lie further from one edge or both than is given, and one just inside the true gap may be missed. The edges' error also passes into the formation energies of charged states, and of those with a shallow or localised carrier.", "The chemical potentials rest on energies at 0 K in r²SCAN, by our DFT code, of the elements, the host and any competing phases, each relaxed within its symmetry and searched for lower magnetic states in small cells. Those phases were picked from lists of known and predicted crystals by earlier calculations and learned potentials' estimates, so one may have been missed. Unmeasured cells that seem to be only the host with a little of the guest weren't counted."], "on HSE06": ["Our DFT code then relaxed the perfect cell and six of the defect's structures in HSE06, on the same lattice. The perfect cell's atoms hardly moved. The valence-band top and the gap of 5.77 eV are HSE06's by our DFT code for the crystal's own cell, whose atoms were relaxed likewise, but on a k-mesh and with its symmetry kept. That hardly changed the gap.", "At each structure's end our DFT code searched for a lower electronic state, with the net spin free. The atoms were held in that search, so it can miss a state that is lower only once they have moved. At a charge of +1 the state that counts is that search's, with two unpaired electrons, and lies 0.64 eV below the state with no net spin from which the search began, which is part of its gain on relaxing.", "With r²SCAN, VASP also relaxed the states that are stable or nearly so in a larger supercell, of 168 atoms whose images lie 13.2 Å apart, and corrected them likewise. That changed their energies by −0.02 eV at 0, −0.04 eV at −1, −0.04 eV at −2 and +0.02 eV at −3. HSE06 wasn't run in that cell, and its energies at those charges are given the same changes. Any other charge takes the change of the nearest one that was repeated without a trapped carrier. Where its own hole is spread and not trapped, that state takes the change of the one without it.", "As the Fermi level rises through the gap, the defect's charge goes from 0 to −1, then −3. (0/−1) lies 0.58 eV above the valence-band top and 5.18 eV below the conduction-band bottom. (−1/−3) lies 5.72 eV above the valence-band top and 0.04 eV below the conduction-band bottom. It takes more than one electron at once, but there the charge −2 lies 0.02 eV higher, so near that a negative U isn't shown. No positive state was found to be stable in the gap (but no starting structure put a second hole into the first one's distortion).", "Counting from the valence-band top, the study from r²SCAN's energies, in the same gap, has (0/−1) at 0.95 eV; (−1/−2) at 5.76 eV. That study's energy at a charge of 0 isn't plain r²SCAN's, whose self-interaction tends to spread a carrier. The trapped hole's energy is taken from its orbital, as calculated in the same structure without that carrier.", "At a charge of −1, it has 4 N at 1.98 Å, where Si had 4 N at 1.73 Å. At a charge of 0, with one unpaired electron and 58% of the atoms' spin on one N, it has 4 N at 1.96 to 2.06 Å, where Si had 4 N at 1.73 Å. At a charge of −3, it has 4 N at 1.99 to 2.10 Å, where Si had 4 N at 1.73 Å, and lies 0.3 Å off the site.", "The defect's own relaxation in HSE06 gained 0.67 eV at +1, 0.03 eV at 0, 0.01 eV at −1, 0.01 eV at −2 and 0.03 eV at −3. With self-interaction taken out, the study in r²SCAN traps a hole 0.95 eV from the valence-band top, at a charge of 0. Methods can differ by half an eV or more on such a carrier, even on one structure.", "At a charge of 0 the defect can capture an electron from the conduction-band bottom, which frees 5.18 eV. The atoms then move, by 1.1 amu^½ Å in mass-weighted distance, and give 0.82 eV to phonons, so the emission peaks at 4.36 eV. Of that relaxation, 0.24 eV is the correction for the cell's size, mostly for the ions' polarisation beyond it. The motion and its forces are only those within the cell. By the forces that set off that motion, the phonons' mean energy is 89 meV, and so the Huang–Rhys factor is 9.3. That makes the band 0.64 eV wide at half its height in the cold, and 0.66 eV at 300 K. The two states' parabolas cross 5.8 eV up, which is the classical barrier to capture without light. Any error in HSE06's gap passes into these energies. Stiff modes rule the phonons' mean energy, so the Huang–Rhys factor is a lower bound. This hybrid's light, as it's calculated here, wasn't checked against measurement.", "Where Sc has a partly filled d or f shell, its levels are less sure, since its starting structures and spins come from semilocal functionals, and a hybrid too can misplace such a shell. That near the conduction-band bottom, and at so high a charge, (−1/−3) may not lie in the gap at all, given the error of the correction for the cell's size.", "In the study in r²SCAN, the last electron at a charge of −3 is bound hardly more deeply, if at all, than one that traps itself in the perfect crystal, which gains perhaps 0.28 eV with its self-interaction avoided. So it may belong or pass to the host, and that charge may not be stable. HSE06 often makes so wide a gap too narrow, by a few tenths of an eV or, in the widest, by over 2 eV, so levels may lie further from one edge or both than is given, and one just inside the true gap may be missed.", "The search can miss holes that are trapped on separate anions, and the hybrid was given a further start for them only where its notes say so, on one choice of atoms. So a state with several holes may lie lower than any here, by some tenths of an eV or more, which would move or add levels on the valence band's side."], "on DD-RSH-CAM": ["Our DFT code then relaxed the perfect cell and six of the defect's structures in DD-RSH-CAM, on the same lattice. The perfect cell's atoms moved by up to 0.01 Å, which gained 0.00 eV, and the defect's structures were given the same moves beforehand. The valence-band top and the gap of 6.87 eV are DD-RSH-CAM's by our DFT code for the crystal's own cell, whose atoms were relaxed likewise, but on a k-mesh and with its symmetry kept. That hardly changed the gap. DD-RSH-CAM's share of exact exchange falls from 100% at short range to 25% at long range, which is the inverse of the crystal's electronic permittivity, and is half way between at 0.3 Å.", "At each structure's end our DFT code searched for a lower electronic state, with the net spin free. The atoms were held in that search, so it can miss a state that is lower only once they have moved. At a charge of +1 the state that counts is that search's, with two unpaired electrons, and lies 1.05 eV below the state with no net spin from which the search began, which is part of its gain on relaxing.", "With r²SCAN, VASP also relaxed the states that are stable or nearly so in a larger supercell, of 168 atoms whose images lie 13.2 Å apart, and corrected them likewise. That changed their energies by −0.02 eV at 0, −0.04 eV at −1, −0.04 eV at −2 and +0.02 eV at −3. DD-RSH-CAM wasn't run in that cell, and its energies at those charges are given the same changes. Any other charge takes the change of the nearest one that was repeated without a trapped carrier. Where its own hole is spread and not trapped, that state takes the change of the one without it.", "As the Fermi level rises through the gap, the defect's charge goes from +1 to 0, then −1, then −3. (+1/0) lies 0.33 eV above the valence-band top and 6.54 eV below the conduction-band bottom. (0/−1) lies 1.29 eV above the valence-band top and 5.58 eV below the conduction-band bottom. (−1/−3) lies 6.48 eV above the valence-band top and 0.40 eV below the conduction-band bottom. It takes more than one electron at once, but there the charge −2 lies 0.02 eV higher, so near that a negative U isn't shown.", "Counting from the valence-band top, the study from r²SCAN's energies, in HSE06's gap of 5.8 eV, has (0/−1) at 0.95 eV; (−1/−2) at 5.76 eV. That puts (0/−1) 4.82 eV and (−1/−2) 0.00 eV below HSE06's conduction-band bottom. That study's energy at a charge of 0 isn't plain r²SCAN's, whose self-interaction tends to spread a carrier. The trapped hole's energy is taken from its orbital, as calculated in the same structure without that carrier.", "At a charge of −1, it has 4 N at 1.98 Å, where Si had 4 N at 1.73 Å. At a charge of 0, with one unpaired electron and 65% of the atoms' spin on one N, it has 4 N at 1.96 to 2.07 Å, where Si had 4 N at 1.73 Å. At a charge of +1, with two unpaired electrons and 66% of the atoms' spin on two N, it has 4 N at 1.94 to 2.06 Å, where Si had 4 N at 1.73 Å. At a charge of −3, it has 4 N at 1.99 to 2.10 Å, where Si had 4 N at 1.73 Å, and lies 0.3 Å off the site.", "The defect's own relaxation in DD-RSH-CAM gained 1.23 eV at +1, 0.05 eV at 0, 0.01 eV at −1, 0.01 eV at −2 and 0.03 eV at −3. With self-interaction taken out, the study in r²SCAN traps a hole 0.95 eV from the valence-band top, at a charge of 0. Methods can differ by half an eV or more on such a carrier, even on one structure.", "At a charge of 0 the defect can capture an electron from the conduction-band bottom, which frees 5.58 eV. The atoms then move, by 1.2 amu^½ Å in mass-weighted distance, and give 0.95 eV to phonons, so the emission peaks at 4.63 eV. Of that relaxation, 0.24 eV is the correction for the cell's size, mostly for the ions' polarisation beyond it. The motion and its forces are only those within the cell. By the forces that set off that motion, the phonons' mean energy is 87 meV, and so the Huang–Rhys factor is 11. That makes the band 0.68 eV wide at half its height in the cold, and 0.70 eV at 300 K. The two states' parabolas cross 5.6 eV up, which is the classical barrier to capture without light. Any error in DD-RSH-CAM's gap passes into these energies. Stiff modes rule the phonons' mean energy, so the Huang–Rhys factor is a lower bound. This hybrid's light, as it's calculated here, wasn't checked against measurement.", "Where Sc has a partly filled d or f shell, its levels are less sure, since its starting structures and spins come from semilocal functionals, and a hybrid too can misplace such a shell.", "No starting structure put a second hole into the first one's distortion, so a state with two may lie lower than any here, which would deepen its level or add one.", "In the study in r²SCAN, the last hole at a charge of +1 is bound hardly more deeply, if at all, than one that traps itself in the perfect crystal, which gains 0.16 eV with its self-interaction avoided. So it may belong or pass to the host, and that charge may not be stable. In the study in r²SCAN, the last electron at a charge of −3 is bound hardly more deeply, if at all, than one that traps itself in the perfect crystal, which gains perhaps 0.28 eV with its self-interaction avoided. So it may belong or pass to the host, and that charge may not be stable.", "The search can miss holes that are trapped on separate anions, and the hybrid was given a further start for them only where its notes say so, on one choice of atoms. So a state with several holes may lie lower than any here, by some tenths of an eV or more, which would move or add levels on the valence band's side."]}, "run_times": ["HSE06 single point, with a search for lower states, in our DFT code, 2 runs (84 atoms): 87 to 217 s each on 8 vCPUs (AMD EPYC).", "HSE06 relaxation, with a search for lower states, in our DFT code, 5 runs (84 atoms): 79 to 1,176 s each on 8 vCPUs (AMD EPYC).", "HSE06 band edges of the host in our DFT code (14 atoms): 9 s on 16 vCPUs (AMD EPYC).", "HSE06 relaxation of the host's own cell in our DFT code (14 atoms): 15 s on 8 vCPUs (AMD EPYC).", "HSE06 band edges of the host in our DFT code (14 atoms): 36 s on 8 vCPUs (Intel Xeon).", "HSE06 relaxation, with a search for lower states, in our DFT code, 2 runs (84 atoms): 19 to 21 s each on one H200.", "DD-RSH-CAM single point, with a search for lower states, in our DFT code, 2 runs (84 atoms): 182 to 264 s each on 8 vCPUs (AMD EPYC, Intel Xeon).", "DD-RSH-CAM relaxation, with a search for lower states, in our DFT code, 7 runs (84 atoms): 142 to 2,788 s each on 8 vCPUs (AMD EPYC, Intel Xeon).", "DD-RSH-CAM band edges of the host in our DFT code (14 atoms): 12 s on 16 vCPUs (AMD EPYC).", "DD-RSH-CAM relaxation of the host's own cell in our DFT code (14 atoms): 55 s on 8 vCPUs (Intel Xeon).", "DD-RSH-CAM band edges of the host in our DFT code (14 atoms): 49 s on 8 vCPUs (Intel Xeon).", "HSE06 single point of a reference in our DFT code, 2 runs (2 atoms): 13 to 32 s each on 8 vCPUs (AMD EPYC).", "r²SCAN single point, with a search for lower states, in our DFT code, 4 runs (84 atoms): 31 to 61 s each on 8 vCPUs (AMD EPYC).", "r²SCAN single point of a reference in our DFT code, 2 runs (2 atoms): 3 to 8 s each on 8 vCPUs (AMD EPYC).", "G₀W₀ of the host in our DFT code (14 atoms): 8 s on 16 vCPUs (AMD EPYC).", "G₀W₀ of a doped supercell in our DFT code (84 atoms): 46 s on 16 vCPUs (AMD EPYC)."]}